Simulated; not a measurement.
{"formula": "CsAgGa2Cl8", "space_group": "P-3", "property": "refractive index and optical absorption", "method": {"name": "r²SCAN+rVV10 by independent particles, moved to HSE06's gap, without excitons, local fields, phonons or spin–orbit coupling", "program": "dft", "known_error": "In our tests on 54 crystals with direct gaps over 1.2 eV, it missed the refractive index measured below the gap by 3% on average, while Abbe numbers were about a quarter too high, and absorption near the edge was often only half the measured."}, "notes": ["The onsets rest on HSE06's gap, which is too narrow in such halides, and leave out excitons, which lower a real edge and so take back part of that error. In our tests on five, that gap lay from 1.5 eV under the measured edge of absorption to 0.3 above it.", "The remaining notes are on the crystal's structure and ground state.", "r²SCAN+rVV10 puts Cu's and Ag's filled d levels too high, so such a compound's gap is typically 1 to 2 eV too narrow, and can close."], "values": {"refractive_index_at_long_wavelengths": 1.74, "electronic_permittivity": 3.04, "refractive_index_at_589_nm": 1.77, "refractive_index_at_589_nm_by_polarisation": {"across c": 1.77, "along c": 1.76}, "birefringence_at_long_wavelengths": 0.009, "birefringence_at_589_nm": 0.01, "abbe_number": 42, "onset_of_direct_absorption_at_1_per_μm_eV": 5.3, "onset_above_band_gap_eV": 0.64, "onset_of_direct_absorption_at_10_per_μm_eV": 5.72, "direct_absorption_at_589_nm_per_μm": 0, "efficiency_of_an_ideal_solar_cell_0.5_μm_thick_by_direct_absorption_percent": 0.0}, "structure": {"cell": {"a": 6.381, "c": 9.211}, "sites": [["Cs", "1a", 0, 0, 0], ["Ag", "1b", 0, 0, 0.5], ["Ga", "2d", "1/3", "2/3", 0.2518], ["Cl", "2d", "1/3", "2/3", 0.0146], ["Cl", "6g", 0.0019, 0.3449, 0.3238]], "relaxed_in": "r²SCAN+rVV10", "starting_structure": "a calculated one from the Alexandria database"}, "ground_state": {"method": "r²SCAN+rVV10", "program": "dft", "energy_above_hull_meV_per_atom": 0, "magnetic_order": "none"}, "notes_on_the_results": {"notes": ["Every transition is moved up by 1.10 eV, which makes the least direct gap 4.73 eV, as in HSE06. The band gap in HSE06 is 4.65 eV, and without phonons nothing is absorbed between the two.", "The transition across r²SCAN+rVV10's least direct gap, at Γ, is forbidden or nearly so: its Kane energy 2|p|²/m is under 0.01 eV. The first transition at that point whose mean Kane energy is 1 eV or more lies 1.10 eV higher.", "Direct absorption that is under 1 per μm, but can still matter in a thick piece, begins at the least direct gap of 4.73 eV.", "Some polarisation reaches 1 per μm at 5.21 eV, and at 5.39 eV all of them do, a spread of 0.18 eV. By axis, it is first reached at 5.39 eV across c and 5.21 eV along c.", "Up to 12 eV, the mean ε₂, smoothed by 0.1 eV, has peaks of 1.1 at 5.9 eV, 2.9 at 8.0 eV and 5.2 at 9.7 eV."]}, "run_times": {"this_property": ["HSE06 single point with band energies (12 atoms, 18 k-points, bands at 2 k-points): 8 s on 16 vCPUs (AMD EPYC).", "r²SCAN+rVV10 single point with independent-particle optics (12 atoms, 48 k-points, 114 bands, k·p interpolation between the k-points): 45 s on 4 vCPUs (Intel Xeon).", "r²SCAN+rVV10 single point with independent-particle optics (12 atoms, 48 k-points, 1 k-point for the optics, 29 empty bands): 35 s on 4 vCPUs (Intel Xeon).", "Together these used 7.5 vCPU-minutes."]}}